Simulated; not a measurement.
{"step": "Mo((CH3)3CN)2* → Mo((CH3)3CN)* + (CH3)3CN*", "face": "Mo₅Si₃(110)", "about": "Part of a network of reactions for the thermal atomic layer deposition of Mo5Si3 on itself. The slab was cut from the crystal at rev-vdW-DF2's lattice (a = 9.661, c = 4.905 Å), and is 6.8 Å thick, with its lowest 39% of atoms held and Si outermost. In rev-vdW-DF2 it had the lowest surface energy of 18 endings of 3 low-index faces that aren't polar, each in its smallest cell, at chemical potentials midway between those of the film's equilibria with its two neighbouring solids. In rev-vdW-DF2's tests of this slab with Cl, CO and an adatom, a finer k-mesh than the energies' moved an energy of adsorption by up to 0.01 eV (0.7%), a wider cell (where the site was the same) by 0.010 eV (0.5%), and more held layers by 0.11 eV (5.8%), where the percentages are of those energies' mean size.", "method": "Plane-wave PAW DFT in our DFT code. rev-vdW-DF2 made the structures and vibrations, from starts that learned potentials proposed, and r²SCAN+rVV10, optB88-vdW and RPBE are single points on those structures. optB88-vdW is close kin to rev-vdW-DF2, so their agreement shows little, and RPBE has no dispersion, so it binds large fragments too weakly. A star marks what is adsorbed. Each fragment is alone in its cell on a clean face, where a film that grows is crowded and rough. Energies are electronic, with no zero-point energy unless they say so. The slab is Mo50Si40, with its lowest 35 atoms held, in a cell of 1.68 nm² by 25 Å, with a dipole correction. Its k-mesh is 2×2 shifted for structures and 3×3 shifted for energies, which are extrapolated from a Gaussian smearing of 0.2 eV. Each energy had a search for lower electronic states. rev-vdW-DF2's also tested for a magnet, and the other methods have spin only where it found one. Wavenumbers are with the slab held still, so by the reduced mass the stretch of a bond to one of its atoms is too low, by up to about half where that atom is much the lighter. Reactants and products are each at their lowest found, and apart, from runs that aren't among those timed here. Atoms count as bonded within 1.22 times the sum of their covalent radii plus 0.1 Å, and hollows of different stacking aren't told apart.", "search": "The learned potential PET-MAD began 18 scans and 40 guesses with the bonds half made, and refined the lowest, which it also tried at 24 other places. Another learned potential climbed from 32 copies of the lowest tops. DFT tried 4 of the lowest paths, and a lower one may exist. Moves between sites and conformers are taken to be faster than the step. One calculator jumped between all these structures, which is the likely cause of any warning on its trajectory's energy.", "known_errors": ["Against 15 barriers of small molecules on Ru, Rh, Ir and NiAl, derived from measurements (three are those of functionals that match molecular beams, one of them RPBE), the mean absolute error was 0.41 eV (46% of the mean size) in rev-vdW-DF2, 0.50 (55%) in r²SCAN+rVV10, 0.35 (39%) in optB88-vdW and 0.16 (18%) in RPBE. On average rev-vdW-DF2 put the 7 from the gas 0.56 eV (77%) too low, the 5 splittings on the surface 0.29 eV (31%) too low and the 3 recombinations 0.28 eV (22%) too high. In rev-vdW-DF2, 29 differences between them of over 0.2 eV (0.87 on average) were 58% off, and 86% had the right sign. So rev-vdW-DF2 missed our pass mark (0.2 eV and 25%, with differences under 50% off and 85% right in sign). RPBE met it. Trends between faces are barely tested. No measured case had a halogen, a precursor or a large ligand, or was on Mo or a silicide.", "In all 26 whole reactions that were checked against tabulated enthalpies (of metal halides, carbonyls and RuO₄), all four methods put the way from the gaseous precursor to the film too far uphill, by a mean 1.6 to 1.9 eV a molecule (47% to 57% of the mean size). Their spread doesn't show this error, and how it's shared among the steps is unknown.", "A random 162 steps were searched again on PET-MAD alone, about three times as hard and from another seed. In rev-vdW-DF2 its top was over 0.1 eV lower (about 14% of a typical barrier) in 24, and that much higher in 11. Only 10 of the lower ones were converged saddles that lead to the products, and those were at most 0.5 eV lower.", "As a test of the program alone, VASP made r²SCAN+rVV10 single points on the same structures for 1099 steps of smaller fragments without spin. Its barriers differed from our DFT code's by a mean 0.004 eV (0.6% of their mean size), and by at most 0.03."], "top_above_the_reactants_eV": {"r²SCAN+rVV10": -0.04, "optB88-vdW": 0.05, "RPBE": 0.03}, "reaction_energy_eV": {"rev-vdW-DF2": -0.21, "r²SCAN+rVV10": -0.27, "optB88-vdW": -0.16, "RPBE": -0.27, "range": "0.11 eV, 48% of their mean size (0.11 eV without RPBE)", "signs": "agree"}, "rates": {"about": "By transition-state theory, at kT/h over the highest in free energy of the top and the two sides, with no tunnelling, diffusion or count of equivalent paths. Where two fragments meet, a constant is per site, and is to be multiplied by both coverages. The adsorbate's atoms vibrate harmonically on a rigid slab, with imaginary modes and those under 50 cm⁻¹ raised to that, which understates the entropy of what is loosely bound.", "°C": [200, 300, 400], "forward": {"rev-vdW-DF2_zero_point_change_to_the_top_eV": 0.0, "rev-vdW-DF2_prefactor_over_the_top_at_300_°C_per_s": "1.5e+12", "log10_rate_constant_per_s": {"rev-vdW-DF2": [12.1, 12.1, 12.1], "r²SCAN+rVV10": [12.6, 12.5, 12.4], "optB88-vdW": [11.6, 11.7, 11.8], "RPBE": [11.9, 11.9, 11.9], "range": [1.0, 0.8, 0.6], "range_without_RPBE": [1.0, 0.8, 0.6]}}, "backward": {"rev-vdW-DF2_zero_point_change_to_the_top_eV": -0.02, "rev-vdW-DF2_prefactor_over_the_top_at_300_°C_per_s": "9.8e+11", "log10_rate_constant_per_s": {"rev-vdW-DF2": [9.8, 10.2, 10.5], "r²SCAN+rVV10": [9.7, 10.1, 10.4], "optB88-vdW": [9.9, 10.2, 10.5], "RPBE": [8.9, 9.5, 9.9], "range": [1.0, 0.7, 0.6], "range_without_RPBE": [0.2, 0.1, 0.1]}}}, "in_rev-vdW-DF2": {"apart": {"Mo((CH3)3CN)2*": "Mo to 3 Mo and 3 Si; N to 2 Mo (×2)", "Mo((CH3)3CN)*": "Mo to 3 Mo and 3 Si; N to 2 Mo", "(CH3)3CN*": "N to 2 Mo and 1 Si"}, "along_the_path": {"top": {"eV_against_the_top_on_the_structures_mesh": 0.0, "parting_Mo1–C11_Å": 2.78, "bonded": "Mo to 3 Mo and 3 Si; N to 2 Mo (×2)"}, "after": {"eV_against_the_top_on_the_structures_mesh": -0.36, "parting_Mo1–C11_Å": 3.35, "bonded": "Mo to 3 Mo and 3 Si; N to 2 Mo and 1 Si; N to 2 Mo"}}, "at_the_top": {"bonds_to_the_slab_Å": {"Mo1–Si(s)": [2.36, 2.45, 2.63], "Mo1–Mo(s)": [2.66, 2.94, 3.21], "N15–Mo(s)": [1.98, 2.02], "N29–Mo(s)": [2.13, 2.15]}, "own_bonds_Å": {"C2–C6": 1.53, "C6–C7": 1.53, "C6–C11": 1.55, "C6–N15": 1.48, "C16–C20": 1.54, "C20–C21": 1.54, "C20–C25": 1.53, "Mo1–N29": 2.15, "C20–N29": 1.5}, "bader_charge_e": -1.14, "bader_charges_e": {"Mo1": 0.49, "C2": 0.01, "C6": 0.36, "C7": 0.01, "C11": -0.04, "N15": -1.1, "C16": 0.02, "C20": 0.33, "C21": -0.01, "C25": 0.0, "N29": -1.15}, "work_function_eV": {"clean": 4.94, "with_it": 4.06}, "d_band_centre_of_the_bonded_atoms_when_clean_eV": -0.34, "largest_move_of_a_slab_atom_Å": 0.27, "wavenumbers_cm-1": "54 66 88 96 103 123 133 181 197 202 207 214 231 242 246 259 260 290 308 314 315 369 372 384 390 479 491 511 520 556 560 754 775 870 880 886 888 903 914 931 946 990 993 996 1017 1138 1142 1176 1189 1193 1202 1277 1328 1334 1337 1361 1362 1399 1404 1415 1421 1422 1427 1437 1437 1443 1445 1448 1469 2749 2792 2892 2926 2935 2939 2944 2961 2986 2991 2999 3004 3009 3011 3013 3015 3024 3025", "structure_Å": "Mo1 0.00 0.00 0.70; C2 -4.58 0.58 2.64; H3 -5.57 0.29 2.27; H4 -4.40 1.64 2.39; H5 -4.58 0.49 3.74; C6 -3.50 -0.33 2.06; C7 -3.73 -1.75 2.60; H8 -2.94 -2.44 2.27; H9 -3.74 -1.73 3.70; H10 -4.70 -2.14 2.25; C11 -2.11 0.18 2.49; H12 -1.87 1.11 1.93; H13 -1.37 -0.64 2.33; H14 -2.08 0.42 3.57; N15 -3.50 -0.32 0.58; C16 0.39 3.05 2.96; H17 -0.59 2.55 2.96; H18 0.70 3.21 4.01; H19 0.26 4.04 2.49; C20 1.45 2.23 2.21; C21 1.66 0.89 2.94; H22 2.48 0.32 2.50; H23 0.73 0.26 2.93; H24 1.87 1.05 4.01; C25 2.77 3.00 2.23; H26 2.66 3.99 1.75; H27 3.09 3.17 3.27; H28 3.57 2.44 1.71; N29 0.94 1.93 0.83; Mo(s) 0.21 -1.12 -2.01; Si(s) -1.12 1.00 -1.13; Mo(s) -2.47 -1.35 -0.83; Mo(s) 1.89 1.05 -0.85; Si(s) -0.34 -2.55 0.14; Si(s) 1.83 -1.48 0.02; Mo(s) -3.85 1.00 -0.86; Mo(s) 0.51 3.30 -0.77"}}, "notes": ["Whatever has over nine atoms other than H is in a wider cell than the rest. Each energy is taken against its own cell's clean slab.", "In r²SCAN+rVV10 the top lies below the reactants or the products, so the barrier is only the rise to the higher of those."], "run_times": ["a search for a fragment's poses with the learned potential PET-MAD (119 atoms): 1,400 s on 16 vCPUs (AMD EPYC).", "a search for a step's saddles with the learned potential PET-MAD (119 atoms): 1,567 s on 16 vCPUs (Intel Xeon).", "rev-vdW-DF2 search for a saddle and its ends in our DFT code, with the learned potential PET-MAD choosing the steps, 2 runs (119 atoms): 768 to 862 s each on 16 vCPUs (AMD EPYC, Intel Xeon).", "rev-vdW-DF2 relaxation of a slab in our DFT code (90 atoms): 49 s on 16 vCPUs (AMD EPYC).", "rev-vdW-DF2 single point on a slab in our DFT code, with a search for lower electronic states, 3 runs (90 to 119 atoms): 79 to 846 s each on 16 vCPUs (AMD EPYC, Intel Xeon).", "r²SCAN+rVV10 single point on a slab in our DFT code, with a search for lower electronic states, 2 runs (90 to 119 atoms): 182 to 481 s each on 16 vCPUs (AMD EPYC, Intel Xeon).", "optB88-vdW single point on a slab in our DFT code, with a search for lower electronic states, 2 runs (90 to 119 atoms): 75 to 248 s each on 16 vCPUs (AMD EPYC, Intel Xeon).", "RPBE single point on a slab in our DFT code, with a search for lower electronic states, 2 runs (90 to 119 atoms): 83 to 86 s each on 16 vCPUs (AMD EPYC, Intel Xeon).", "searches for saddles and their ends with a learned potential, and not DFT (119 atoms): 28 s on one shared H100.", "rev-vdW-DF2 force constants of an adsorbate by finite differences in our DFT code, 5 runs (119 atoms): 887 to 1,949 s each on 16 vCPUs (AMD EPYC, Intel Xeon)."]}